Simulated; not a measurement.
{"material": "amorphous SiO₂/largely crystalline HfO₂ with an oxide layer of 75% Mg and 25% Pr", "family": "dipole layers between amorphous silica and largely crystalline hafnia", "design": {"dopant": "Mg", "codopant": "Pr", "share": 25}, "added_cations_1e14_per_cm2": {"Mg": 5.44, "Pr": 1.81}, "method": "Learned potentials made this structure. NEP89 quenched the two films, and PET-MAD relaxed them, and then, with every mass set to 25 u, melted the middle of the stack at 5000 K, held it at 3200 K for 4.5 ps, cooled it to 1400 K in 9 ps and then to 100 K, and relaxed it. r²SCAN in our DFT code at 500 eV (PAW, Γ point, dipole correction) then relaxed it for up to 12 steps, towards 0.12 eV/Å. Atoms tagged 0 stayed where the potentials put them, and those tagged 2 moved as one body. The undoped stacks' and crystalline oxides' values were calculated beforehand in our DFT code, with the same PAW files. A threshold shift is the vacuum step of a blank, which is the same stack with a layer of HfO₂, less this stack's. The learned potential is poor for open 4f shells, so it melted La in place of Pr, and only the DFT relaxation tells the two apart. There Pr is trivalent, with its 4f electrons held in the core, so their levels are left out of the gap.", "check_against_measurements": "This method missed its check: for six elements, differences between mean shifts were 0.32 V off, where 0.25 was allowed and predicting no change gives 0.44. That supports a large change's direction, and not its size. The other quantities are unchecked. No measured shift was compared for Pr.", "limits": "There is no silicon channel, gate metal or fixed charge, and the layer was put at the interface by hand. The potentials have no explicit long-range electrostatics. PET-MAD's energies favour large dipoles more than r²SCAN's do, so it probably exaggerates differences between layers. The slab's free faces can set its gap. The melt's height is fixed by an assumed volume for each oxide, which the added thickness mostly repeats.", "note": "This is one small glass. Its step scatters from glass to glass by 0.6 to 1.2 V, depending on the layer, so only the mean of many is a prediction. A state's shares are as our DFT code divides it among the atoms, and another division would give other shares.", "caution": "Some of these results are doubtful; see the notes after them.", "zero_of_the_shifts": "The blank only adds HfO₂ to HfO₂, which should shift nothing, yet its vacuum step lies 0.26 ± 0.05 V from that of the stack with no layer, for an unknown cause. So the zero of these shifts is unsure by about that much, and those from the blank were mostly more negative than the measured ones.", "threshold_shift_of_all_cells_V": {"mean": -0.412, "standard_error": 0.072, "cells": 128, "mean_from_the_stack_with_no_layer": -0.147}, "r2SCAN": {"vacuum_step_hafnia_less_silica_eV": -0.118, "slab_gap_eV": 3.459, "highest_filled_state_shares": {"O": 0.95, "Si": 0.03, "Hf": 0.0, "Mg": 0.02, "Pr": 0.0}, "lowest_empty_state_shares": {"O": 0.67, "Si": 0.25, "Hf": 0.0, "Mg": 0.02, "Pr": 0.06}, "threshold_shift_V": -1.885, "largest_force_left_eV_per_angstrom": 0.071, "dopants": {"Mg": {"effective_coordination_number": 4.44, "oxygen_bond_angstrom": 2.03, "share_of_its_oxygens_on_Si": 0.62, "share_of_its_oxygens_on_Hf": 0.54}, "Pr": {"effective_coordination_number": 4.9, "oxygen_bond_angstrom": 2.325, "share_of_its_oxygens_on_Si": 0.8, "share_of_its_oxygens_on_Hf": 0.5}}, "Si_O_Si_bridges": 40, "oxygens_on_one_Si": 17, "O_O_bonds": 0}, "structure_from_the_learned_potentials": {"cell_angstrom": [10.5, 10.5, 29.0], "elements": "O O Si O Si Si Si O O O O Si O O O O O O O Si O Si O Si O Si Si O O Si O Si O O O O O Si O O Si O Si Si O O Si O O O O Si Si O O O Si O Si O O O O O O O O Si O Si Si O Hf O O Hf O Hf O O Hf O Hf O O O O O Hf Hf O O Hf O O O O Hf O O Hf O O O O O O O Hf Hf O O O O Hf O Hf O Hf Hf O O Hf Hf Hf O O Hf O O Hf O Hf O O O O Hf O Hf O O O O Mg Pr O Mg Mg O Mg O O Pr O O Mg O O O Mg", "tags": "01110001101101101001010101101101101111000100010111111011000110001001110122111111122221211221121121211211112212212122222112221121222221112211212111111111111111111", "positions_angstrom": [[1.367, 3.552, 9.229], [4.526, 6.905, 12.428], [6.918, 4.756, 9.802], [5.219, 9.671, 16.148], [2.68, 0.043, 7.434], [1.785, 3.06, 7.733], [7.221, 2.867, 6.118], [4.931, 5.268, 16.159], [0.052, 8.192, 11.996], [1.906, 1.447, 7.666], [6.547, 8.539, 11.436], [5.036, 8.39, 12.068], [5.672, 4.278, 8.821], [1.364, 3.392, 16.002], [0.437, 9.06, 14.764], [3.459, 10.0, 8.78], [0.846, 1.341, 13.723], [0.466, 3.497, 6.808], [2.461, 7.602, 8.76], [0.66, 1.678, 12.111], [6.526, 1.433, 5.717], [4.682, 5.386, 11.95], [8.234, 2.994, 7.47], [7.28, 9.877, 10.804], [9.153, 5.465, 6.74], [4.186, 4.712, 14.839], [8.043, 6.591, 15.174], [6.089, 9.77, 6.951], [6.484, 0.672, 11.209], [7.974, 1.324, 14.235], [8.081, 5.749, 9.059], [10.45, 9.47, 11.028], [3.292, 4.848, 11.154], [5.876, 3.805, 6.331], [1.016, 6.01, 16.325], [2.703, 5.235, 14.513], [6.025, 5.395, 11.004], [2.607, 3.436, 10.5], [10.291, 7.312, 8.053], [7.688, 7.738, 7.529], [4.943, 3.433, 7.642], [9.032, 6.673, 13.852], [8.811, 6.591, 7.861], [9.366, 3.856, 6.588], [3.839, 0.305, 6.287], [3.926, 8.719, 10.896], [5.399, 0.698, 6.683], [7.738, 2.459, 13.072], [1.706, 2.863, 11.75], [9.722, 2.183, 11.567], [4.951, 4.612, 13.367], [0.239, 0.138, 14.709], [8.409, 3.125, 11.737], [5.242, 8.067, 8.741], [7.348, 3.224, 10.402], [8.861, 9.858, 11.22], [3.756, 8.474, 9.312], [8.5, 3.417, 5.199], [6.584, 8.789, 8.118], [3.815, 2.517, 10.093], [0.843, 0.762, 16.098], [1.533, 9.385, 7.138], [3.312, 3.668, 7.431], [7.314, 9.8, 9.167], [8.54, 2.122, 15.521], [0.505, 9.265, 9.531], [5.182, 1.82, 7.873], [1.279, 4.85, 15.249], [9.112, 0.114, 14.085], [5.086, 10.287, 14.662], [1.046, 8.33, 8.317], [0.881, 0.228, 11.469], [8.349, 9.728, 22.267], [4.851, 0.664, 23.794], [1.369, 6.952, 19.911], [1.286, 0.125, 18.389], [1.306, 9.505, 20.137], [4.778, 5.543, 18.357], [8.301, 6.902, 19.882], [4.856, 6.95, 19.875], [9.971, 2.736, 19.691], [10.097, 5.596, 21.986], [1.345, 4.477, 22.271], [3.099, 0.34, 21.983], [3.098, 5.588, 21.976], [1.409, 1.694, 19.709], [10.099, 0.345, 21.975], [4.82, 4.223, 20.095], [2.712, 1.861, 15.751], [6.599, 7.064, 23.368], [1.347, 0.662, 23.795], [6.555, 4.197, 18.198], [4.928, 0.093, 18.27], [1.345, 3.104, 23.745], [3.086, 4.191, 18.163], [0.008, 9.111, 17.968], [4.844, 3.106, 23.749], [8.33, 5.485, 18.377], [3.097, 3.062, 21.789], [6.559, 7.07, 14.866], [3.08, 2.863, 19.653], [8.346, 5.916, 23.801], [10.065, 6.569, 18.217], [9.95, 3.969, 18.059], [8.449, 9.413, 20.119], [3.08, 6.693, 18.111], [10.098, 8.319, 21.788], [6.598, 8.317, 21.784], [6.638, 8.072, 19.691], [10.099, 7.066, 23.373], [4.848, 5.914, 23.79], [0.242, 4.598, 14.076], [10.099, 3.069, 21.787], [8.353, 4.244, 20.086], [3.099, 7.061, 23.364], [3.098, 8.314, 21.78], [10.1, 1.812, 23.369], [6.6, 0.345, 21.977], [6.599, 1.81, 23.373], [1.381, 5.516, 18.44], [6.433, 1.566, 17.85], [8.35, 0.663, 23.795], [1.348, 9.728, 22.266], [3.099, 1.811, 23.373], [10.076, 8.063, 19.689], [1.301, 4.216, 20.092], [8.348, 8.358, 23.741], [3.112, 8.085, 19.66], [4.848, 8.356, 23.738], [8.35, 3.104, 23.743], [4.848, 4.473, 22.27], [6.599, 5.592, 21.979], [8.349, 4.48, 22.273], [3.084, 9.51, 18.21], [4.731, 1.632, 19.716], [8.142, 5.231, 16.146], [1.351, 8.356, 23.739], [4.85, 9.727, 22.267], [8.19, 1.732, 19.953], [6.508, 2.765, 19.669], [1.35, 5.915, 23.797], [3.138, 1.419, 17.605], [6.593, 3.066, 21.792], [9.952, 1.258, 18.191], [10.124, 2.542, 16.633], [0.092, 5.806, 12.306], [4.175, 3.118, 15.246], [8.223, 0.26, 18.637], [5.618, 1.926, 10.124], [8.806, 4.661, 11.755], [6.571, 8.218, 16.506], [3.7, 0.602, 14.62], [4.891, 9.483, 20.063], [6.547, 3.302, 16.114], [6.476, 0.742, 14.5], [6.548, 6.755, 18.008], [10.494, 7.799, 16.47], [8.596, 7.878, 16.078], [4.995, 9.289, 13.391], [6.691, 9.443, 18.192], [9.358, 8.554, 13.63]]}, "structure_after_r2SCAN": {"cell_angstrom": [10.5, 10.5, 29.0], "elements": "O O Si O Si Si Si O O O O Si O O O O O O O Si O Si O Si O Si Si O O Si O Si O O O O O Si O O Si O Si Si O O Si O O O O Si Si O O O Si O Si O O O O O O O O Si O Si Si O Hf O O Hf O Hf O O Hf O Hf O O O O O Hf Hf O O Hf O O O O Hf O O Hf O O O O O O O Hf Hf O O O O Hf O Hf O Hf Hf O O Hf Hf Hf O O Hf O O Hf O Hf O O O O Hf O Hf O O O O Mg Pr O Mg Mg O Mg O O Pr O O Mg O O O Mg", "tags": "01110001101101101001010101101101101111000100010111111011000110001001110122111111122221211221121121211211112212212122222112221121222221112211212111111111111111111", "positions_angstrom": [[1.367, 3.552, 9.229], [4.441, 6.939, 12.354], [6.963, 4.669, 9.899], [4.725, 10.001, 15.939], [2.68, 0.043, 7.434], [1.785, 3.06, 7.733], [7.221, 2.867, 6.118], [4.548, 5.595, 15.986], [0.002, 8.244, 11.978], [1.906, 1.447, 7.666], [6.499, 8.534, 11.472], [4.959, 8.43, 12.073], [5.672, 4.278, 8.821], [0.956, 3.638, 15.658], [0.17, 9.276, 14.609], [3.459, 10.0, 8.78], [0.535, 1.514, 13.628], [0.466, 3.497, 6.808], [2.461, 7.602, 8.76], [0.527, 1.774, 12.008], [6.526, 1.433, 5.717], [4.578, 5.413, 11.89], [8.234, 2.994, 7.47], [7.222, 9.858, 10.808], [9.153, 5.465, 6.74], [3.835, 4.941, 14.712], [7.56, 6.851, 14.839], [6.089, 9.77, 6.951], [6.397, 0.622, 11.229], [7.64, 1.512, 14.134], [8.081, 5.749, 9.059], [10.411, 9.513, 11.011], [3.222, 4.871, 11.079], [5.876, 3.805, 6.331], [0.6, 6.246, 16.028], [2.39, 5.46, 14.279], [5.922, 5.312, 11.002], [2.556, 3.455, 10.496], [10.291, 7.312, 8.053], [7.688, 7.738, 7.529], [4.943, 3.433, 7.642], [8.409, 6.832, 13.404], [8.811, 6.591, 7.861], [9.366, 3.856, 6.588], [3.839, 0.305, 6.287], [3.891, 8.768, 10.871], [5.399, 0.698, 6.683], [7.562, 2.543, 12.878], [1.63, 2.904, 11.732], [9.625, 2.29, 11.369], [4.751, 4.685, 13.35], [-0.111, 0.332, 14.608], [8.172, 2.971, 11.459], [5.242, 8.067, 8.741], [7.13, 2.932, 10.175], [8.808, 9.873, 11.226], [3.756, 8.474, 9.312], [8.5, 3.417, 5.199], [6.584, 8.789, 8.118], [3.71, 2.475, 10.09], [0.453, 1.009, 15.97], [1.533, 9.385, 7.138], [3.312, 3.668, 7.431], [7.314, 9.8, 9.167], [8.145, 2.403, 15.371], [0.505, 9.265, 9.531], [5.182, 1.82, 7.873], [0.924, 5.116, 14.937], [8.774, 0.308, 14.042], [4.703, 10.579, 14.439], [1.046, 8.33, 8.317], [0.785, 0.309, 11.422], [7.894, 10.112, 22.003], [4.396, 1.047, 23.53], [0.906, 7.301, 19.637], [0.847, 0.471, 18.151], [0.84, 9.858, 19.882], [4.339, 5.886, 18.115], [7.868, 7.258, 19.62], [4.425, 7.319, 19.599], [9.529, 3.096, 19.447], [9.642, 5.98, 21.721], [0.89, 4.86, 22.007], [2.644, 0.724, 21.718], [2.642, 5.971, 21.712], [0.974, 2.06, 19.442], [9.644, 0.729, 21.71], [4.372, 4.588, 19.831], [2.307, 2.097, 15.464], [6.144, 7.447, 23.103], [0.892, 1.046, 23.531], [6.145, 4.542, 17.963], [4.467, 0.439, 18.023], [0.89, 3.488, 23.481], [2.629, 4.53, 17.901], [-0.447, 9.457, 17.701], [4.389, 3.489, 23.485], [7.893, 5.833, 18.135], [2.642, 3.445, 21.525], [6.088, 7.408, 14.638], [2.632, 3.226, 19.41], [7.891, 6.299, 23.537], [9.617, 6.932, 17.916], [9.54, 4.32, 17.793], [7.994, 9.782, 19.851], [2.634, 7.029, 17.858], [9.643, 8.702, 21.524], [6.143, 8.701, 21.52], [6.207, 8.442, 19.432], [9.644, 7.45, 23.109], [4.393, 6.298, 23.526], [-0.058, 4.9, 13.702], [9.644, 3.453, 21.523], [7.934, 4.618, 19.826], [2.644, 7.444, 23.1], [2.643, 8.697, 21.516], [9.645, 2.196, 23.105], [6.145, 0.728, 21.713], [6.144, 2.194, 23.108], [0.933, 5.848, 18.182], [5.995, 1.907, 17.604], [7.894, 1.046, 23.531], [0.893, 10.111, 22.002], [2.644, 2.194, 23.109], [9.628, 8.426, 19.428], [0.847, 4.579, 19.831], [7.893, 8.741, 23.476], [2.658, 8.418, 19.407], [4.392, 8.739, 23.474], [7.895, 3.488, 23.479], [4.393, 4.856, 22.006], [6.144, 5.976, 21.715], [7.894, 4.863, 22.008], [2.63, 9.83, 17.967], [4.274, 1.996, 19.454], [7.695, 5.542, 15.845], [0.896, 8.74, 23.475], [4.395, 10.11, 22.002], [7.736, 2.105, 19.709], [6.052, 3.117, 19.426], [0.895, 6.298, 23.532], [2.704, 1.709, 17.327], [6.138, 3.449, 21.528], [9.505, 1.608, 17.972], [9.736, 2.869, 16.422], [-0.576, 6.01, 11.95], [3.799, 3.377, 15.218], [7.758, 0.64, 18.381], [5.455, 1.79, 10.085], [8.286, 4.581, 11.21], [6.094, 8.531, 16.255], [3.354, 0.931, 14.249], [4.458, 9.85, 19.796], [6.16, 3.589, 15.908], [6.112, 1.017, 14.357], [6.143, 7.11, 17.743], [10.127, 8.068, 16.264], [8.304, 8.168, 15.542], [4.762, 9.478, 13.26], [6.258, 9.784, 17.907], [9.051, 8.697, 13.587]]}, "notes_on_the_results": {"known_limit": "Where our DFT code holds a lanthanide's 4f shell in the core, it uses pslibrary's PAW files with an added f projector. That projector was set by agreement with VASP, so a repeat in VASP isn't wholly independent. "}, "run_times": ["melt and quench of 2 cells with the learned potential PET-MAD, 64 runs (161 atoms): 2,188 to 4,863 s each on 4 vCPUs (AMD EPYC, Intel Xeon).", "r²SCAN relaxation in our DFT code, 128 runs (161 atoms): 121 to 919 s each on 16 vCPUs (AMD EPYC, Intel Xeon).", "HSE06 single point in our DFT code, 4 runs (161 atoms): 596 to 662 s each on 16 vCPUs (AMD EPYC)."]}